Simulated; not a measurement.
{"formula": "GdAg2CrO4", "space_group": "P-3m1", "property": "electric field gradients and quadrupole couplings", "method": {"name": "r²SCAN+U (U = 1 eV on Cr)", "program": "dft", "known_error": "In our tests on 74 crystals, none a known magnet or with a U, 83 quadrupole couplings lay typically 10% from the measured ones, but small ones can be far off, and in four salts with nearly degenerate d orbitals Fe's Mössbauer splittings were mostly 1.6 to 3 times too large."}, "notes": ["The gradients are for atoms at rest. Vzz is the tensor's principal value of largest size. A coupling is the size of eQVzz/h, for the isotope's tabulated quadrupole moment Q (Stone, IAEA, INDC(NDS)-0833, 2021). A site's number counts its element's sites in the structure's order.", "Spin–orbit coupling is left out, which can move the gradients at and beside Gd. In our tests it moved some heavy elements' by next to nothing, and Bi's in Bi₂Se₃ by over half.", "The gradient at Gd is less sure than the known error says: in our tests on three metals, Gd's was 0.4 to 1.6 times the measured one.", "The gradients are those of the magnetic state, whose order, uneven filling of the orbitals or slight distortion can give a site a gradient or an asymmetry that the structure's symmetry forbids. Where it makes a site's atoms differ, the largest is given. An NQR line leaves out the hyperfine field of that order, which would split it.", "The remaining notes are on the crystal's structure and ground state.", "In our tests on oxides, the gap in r²SCAN with a U missed measured ones by 0.5 eV on average, and was about as often too wide as too narrow.", "r²SCAN+U can choose the wrong magnetic order, or give one to a crystal that really has none."], "caution": "The crystal's structure or ground state is in some doubt; see the notes after the results.", "structure": {"cell": {"a": 3.292, "c": 12.442}, "sites": [["Ag", "2d", "1/3", "2/3", 0.2628], ["Gd", "1a", 0, 0, 0], ["Cr", "1b", 0, 0, 0.5], ["O", "2d", "1/3", "2/3", 0.0966], ["O", "2d", "1/3", "2/3", 0.4295]], "relaxed_in": "r²SCAN+U (U = 1 eV on Cr)", "starting_structure": "a calculated one from the Open Quantum Materials Database"}, "values": {"sites": {"Ag": {"Vzz_1e21_V_per_m2": -19.5, "asymmetry": 0.0}, "Gd": {"Vzz_1e21_V_per_m2": 4.39, "asymmetry": 0.0, "isotope": "155Gd", "quadrupole_coupling_size_MHz": 135, "highest_NQR_line_MHz": 67.4}, "Cr": {"Vzz_1e21_V_per_m2": 2.33, "asymmetry": 0.0, "isotope": "53Cr", "quadrupole_coupling_size_MHz": 8.44, "highest_NQR_line_MHz": 4.22}, "O1": {"Vzz_1e21_V_per_m2": 6.43, "asymmetry": 0.0, "Vzz_axis": "along c (towards a neighbouring Ag)", "isotope": "17O", "quadrupole_coupling_size_MHz": 3.98, "highest_NQR_line_MHz": 1.19}, "O2": {"Vzz_1e21_V_per_m2": 1.65, "asymmetry": 0.0, "Vzz_axis": "along c (towards a neighbouring Ag)", "isotope": "17O", "quadrupole_coupling_size_MHz": 1.02, "highest_NQR_line_MHz": 0.306}}}, "ground_state": {"method": "r²SCAN+U", "program": "dft", "energy_above_hull_meV_per_atom": 177, "magnetic_order": "ferromagnetic", "kind_of_order_is_decided_in_this_method": false}, "notes_on_the_results": {"notes": ["By Löwdin's projections, O1's p orbital along the axis of Vzz holds 1.59 electrons, and the two across it 1.71 each on average; O2's p orbital along the axis of Vzz holds 1.66 electrons, and the two across it 1.70 each on average. These counts move charge from anions to cations, so they compare only between sites with like neighbours, and to about 0.03 electron. In our tests an imbalance of under 0.2 electron followed the gradient poorly.", "The remaining notes are on the crystal's structure and ground state.", "The magnetic order is undecided, since the lowest states are too close to rank with confidence.", "The gap depends on the order: in r²SCAN+U and on the same k-points, another state, with opposed spins and no net moment, has a gap that is 0.09 eV wider."]}, "run_times": {"this_property": ["r²SCAN+U single point with electric field gradients (8 atoms, 576 k-points, spin-polarised): 68 s on 4 vCPUs (Intel Xeon).", "r²SCAN+U single point (8 atoms, 576 k-points, spin-polarised): 97 s on 4 vCPUs (Intel Xeon).", "Together these used 11 vCPU-minutes."]}}